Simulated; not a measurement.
{"formula": "Rb2Hf3OF12", "space_group": "R-3m", "property": "effective masses", "method": {"name": "r²SCAN without spin–orbit coupling or phonons, as the bare bands' conductivity masses, averaged over each edge's carriers at 300 K", "program": "The DFT code and BoltzTraP2 26.3.1"}, "notes": ["A carrier's mass is the harmonic mean over directions.", "The distance to the next band is the least at one k-point, among the states within 0.1 eV of the edge.", "A density-of-states mass gives the effective density of states at 300 K, and can lie under the conductivity mass where a band isn't parabolic.", "Values are capped at 50 mₑ. A heavier mass is only rough, and the interpolation's noise can make it far too light.", "Coordinates of k are in the reciprocal axes of the conventional cell.", "The remaining notes are on the crystal's structure and ground state.", "The gap of a halide in r²SCAN is typically 25 to 35% too narrow, by our tests."], "caution": "Some of these results are doubtful; see the notes after them.", "structure": {"cell": {"a": 7.692, "c": 29.828}, "sites": [["Rb", "3a", 0, 0, 0], ["Rb", "3b", 0, 0, 0.5], ["Rb", "6c", 0, 0, 0.1376], ["Hf", "18h", 0.151, 0.849, 0.2734], ["O", "6c", 0, 0, 0.2878], ["F", "18f", 0.3515, 0, 0], ["F", "18h", 0.1119, 0.8881, 0.5951], ["F", "18h", 0.1442, 0.8558, 0.2071], ["F", "18h", 0.1635, 0.8365, 0.9261]], "relaxed_in": "r²SCAN", "starting_structure": "a measured one from the Crystallography Open Database"}, "values": {"electron_mass_mₑ": "over 50", "electron_masses_by_direction_mₑ": {"in the ab plane": 46, "along c": "over 50"}, "electron_density_of_states_mass_mₑ": 27, "effective_density_of_conduction_states_at_300_K_per_cm3": 3.5e+21, "conduction_bottom_at": "near k = (0.33, 0.34, 0.5)", "distance_to_the_next_conduction_band_eV": 0.0, "hole_mass_mₑ": 37, "hole_masses_by_direction_mₑ": {"in the ab plane": 28, "along c": "over 50"}, "hole_density_of_states_mass_mₑ": 19, "effective_density_of_valence_states_at_300_K_per_cm3": 2.1e+21, "valence_top_at": "near k = (0.2, 0, 1.39)", "distance_to_the_next_valence_band_eV": 0.0}, "ground_state": {"method": "r²SCAN", "program": "dft", "energy_above_hull_meV_per_atom": 0, "magnetic_order": "none"}, "notes_on_the_results": {"notes": ["The conduction band comes within 0.02 eV of its bottom at the zone-boundary point k = (0, 0, 1.5) too.", "Electrons, whose edge lies at a point near k = (0.33, 0.34, 0.5): 45.5 mₑ in the ab plane and 780 along c, with a harmonic mean of 66. Their band comes within 0.02 eV of that edge at the zone-boundary point k = (0, 0, 1.5), where the gap counts as direct. Their density-of-states mass, with all bands and valleys, is 27.1 mₑ. At the edge's own wavevector, the next band lies 0.14 eV higher. Among the states within 0.1 eV of the edge, that vertical distance falls to zero.", "The valence band comes within 0.02 eV of its top at the zone-boundary point k = (0, 0, 1.5) too.", "Holes, whose edge lies at a point near k = (0.2, 0, 1.39): 27.5 mₑ in the ab plane and 120 along c, with a harmonic mean of 37.0. Their band comes within 0.02 eV of that edge at the zone-boundary point k = (0, 0, 1.5), where the gap counts as direct. Their density-of-states mass, with all bands and valleys, is 19.1 mₑ. At the edge's own wavevector, the next band lies 0.22 eV lower. Among the states within 0.1 eV of the edge, that vertical distance falls to zero."], "on_the_method": {"known_error": "We have no test on bands as narrow as its electrons' and holes', whose masses depend strongly on the functional, and whose real carriers often hop as small polarons."}}, "run_times": {"this_property": ["r²SCAN single point with band energies, 4 runs (36 atoms, 25 k-points): from 12 s (bands at 20 k-points) to 2.1 min (bands at 320 k-points) on 16 vCPUs (AMD EPYC), summing to 4.8 min.", "r²SCAN single point with band energies (36 atoms, 25 k-points, bands at 2 k-points): 16 s on 4 vCPUs (AMD EPYC).", "BoltzTraP2, band interpolation and Boltzmann transport (36 atoms, 11 bands, 86 irreducible k-points): 6 s on 4 vCPUs (AMD EPYC).", "Together these used 78 vCPU-minutes."]}}